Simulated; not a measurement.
{"formula": "Cu6As", "space_group": "R-3m", "property": "plasma frequency and Fermi velocity", "method": {"name": "r²SCAN", "program": "The DFT code and BoltzTraP2 26.3.1", "known_error": "In our tests on 28 metals, its plasma frequencies missed the measured ones by 13% in the median and were mostly too high, most of all in the magnets Fe and FeSn, at 1.7 and 2.6 times the measured."}, "notes": ["BoltzTraP2 interpolated the bands from 264 irreducible k-points. The sums over the Fermi surface are at 300 K, without spin–orbit coupling. The plasma frequency is Drude's, unscreened. All electrons are taken to have one mean free path λ, which isn't calculated. Correlations that make electrons heavier are left out."], "values": {"plasma_frequency_eV": 6.38, "rms_fermi_velocity_1e5_m_per_s": 8.86, "resistivity_times_mean_free_path_1e-16_ohm_m2": 11.1, "lowest_plasma_frequency_eV": 6.35, "highest_plasma_frequency_eV": 6.4, "resistivity_times_mean_free_path_along_best_axis_1e-16_ohm_m2": 10.9, "resistivity_times_mean_free_path_along_worst_axis_1e-16_ohm_m2": 11.4}, "structure": {"cell": {"a": 4.092, "c": 17.765}, "sites": [["Cu", "6c", 0, 0, 0.1442], ["Cu", "6c", 0, 0, 0.2843], ["Cu", "6c", 0, 0, 0.4331], ["As", "3a", 0, 0, 0]], "relaxed_in": "r²SCAN", "starting_structure": "a calculated one from the Alexandria database"}, "ground_state": {"method": "r²SCAN", "program": "dft", "energy_above_hull_meV_per_atom": 65, "magnetic_order": "none"}, "notes_on_the_results": {"notes": ["The plasma frequency is 6.40 eV in the ab plane and 6.35 along c, with a root mean square of 6.38. On their own k-mesh, these sums have 0.24 states per eV and atom at the Fermi level.", "The resistivity times λ is 10.9 × 10⁻¹⁶ Ω m² in the ab plane and 11.4 along c, with a harmonic mean of 11.1."]}, "run_times": {"this_property": ["r²SCAN single point with band energies, 2 runs (7 atoms, 675 k-points): 13 s (bands at 98 k-points) and 21 s (bands at 264 k-points) on 4 vCPUs (AMD EPYC).", "r²SCAN single point with band energies (7 atoms, 675 k-points, bands at 320 k-points): 12 s on 16 vCPUs (AMD EPYC).", "BoltzTraP2, band interpolation and Boltzmann transport, 2 runs (7 atoms, 4 bands): 16 s (98 irreducible k-points) and 16 s (264 irreducible k-points) on 4 vCPUs (AMD EPYC).", "Together these used 7.6 vCPU-minutes."]}}